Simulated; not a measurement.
{"formula": "SrRuO3", "space_group": "Cm", "property": "dielectric response", "method": {"name": "PBEsol+U (U = 3.5 eV on Ru) perturbation theory, at 0 K, in its magnetic order", "program": "dft", "known_error": "In our tests of PBEsol on magnetic insulators, nearly all with a U, the electronic permittivity was typically 17% above the measured one (17 crystals, whose mean errors ran from 5 to 40%), and the static one typically 15% off, mostly too high, and at worst by about 43% (19, many measured at room temperature), but no tested crystal had a moment on a 4d or 5d metal."}, "notes": ["The indices and the reflectance, at normal incidence, hold well below the gap and above the vibrations, and the polarisability is by Clausius and Mossotti's relation. A single permittivity is a mean over directions, and the single index and the reflectance follow from the mean electronic permittivity. The principal indices are listed lowest first, and the birefringence is their spread.", "Tensors have x along a and y in the plane of a and b, and a Born tensor is that of the atom at its site's listed position, with a row for each direction of the field. An element's sites are numbered in the structure's order.", "The listed frequencies are harmonic, at Γ and transverse, with each degenerate set given once. Stability away from Γ wasn't calculated.", "The static permittivity is for a cell that keeps its shape, so it leaves out any part from a piezoelectric strain.", "The remaining notes are on the crystal's structure and ground state.", "r²SCAN can choose the wrong magnetic order, or give one to a crystal that really has none."], "caution": "Some of these results are doubtful; see the notes after them.", "values": {"static_permittivity": 33.3, "electronic_permittivity": 11.9, "ionic_permittivity": 21.4, "refractive_index": 3.45, "principal_refractive_indices": [2.693, 2.959, 4.432], "birefringence": 1.739, "reflectance_below_the_gap": 0.303, "electronic_polarisability_Å3_per_formula_unit": 11.8, "static_permittivity_tensor": [[19.5, 0, -1.8], [0, 28.7, 0], [-1.8, 0, 51.7]], "electronic_permittivity_tensor": [[7.26, 0, 0.31], [0, 8.76, 0], [0.31, 0, 19.6]], "born_charges_e": [{"site": "Sr1", "mean": 2.9, "tensor": [[2.69, 0, 0.07], [0, 2.73, 0], [0.14, 0, 3.29]]}, {"site": "Sr2", "mean": 2.95, "tensor": [[3.04, 0, 0.08], [0, 3.11, 0], [0.14, 0, 2.71]]}, {"site": "Sr3", "mean": 2.75, "tensor": [[2.9, 0, 0.08], [0, 2.91, 0], [0, 0, 2.44]]}, {"site": "Ru1", "mean": 4.85, "tensor": [[4.0, 0, -1.33], [0, 2.91, 0], [-0.3, 0, 7.64]]}, {"site": "Ru2", "mean": 4.56, "tensor": [[1.26, 0, -0.16], [0, 2.18, 0], [-1.95, 0, 10.25]]}, {"site": "Ru3", "mean": 3.12, "tensor": [[4.33, 0, 0.29], [0, 5.64, 0], [-0.07, 0, -0.62]]}, {"site": "O1", "mean": -2.33, "tensor": [[-2.48, 0, 0.7], [0, -1.57, 0], [0.18, 0, -2.93]]}, {"site": "O2", "mean": -3.2, "tensor": [[-3.89, 0, 2.12], [0, -1.2, 0], [3.74, 0, -4.51]]}, {"site": "O3", "mean": -1.61, "tensor": [[-2.65, 0, -0.07], [0, -1.05, 0], [1.16, 0, -1.13]]}, {"site": "O4", "mean": -1.94, "tensor": [[-1.4, -0.39, -0.17], [-0.34, -2.36, -0.18], [-0.59, -1.14, -2.06]]}, {"site": "O5", "mean": -2.36, "tensor": [[-1.5, 0.77, -0.18], [0.55, -2.3, 0.01], [-0.01, -0.28, -3.27]]}, {"site": "O6", "mean": -2.7, "tensor": [[-1.7, 0.77, -0.54], [0.67, -3.17, 1.68], [-0.92, 2.95, -3.23]]}], "infrared_active_frequencies_cm-1": [61, 63, 90, 94, 97, 103, 111, 112, 119, 119, 126, 136, 154, 176, 191, 215, 220, 243, 248, 275, 292, 308, 317, 321, 329, 338, 343, 371, 392, 411, 431, 452, 505, 530, 545, 555, 583, 622, 642, 646, 652, 707], "permittivity_that_each_adds": [1.39, 4.32, 1.72, 0.8, 0.39, 1.21, 0.6, 1.26, 0.12, 0.15, 1.92, 0.23, 0.31, 0.39, 0.13, 0.31, 0.0, 0.02, 0.79, 0.09, 0.0, 0.0, 0.15, 0.12, 0.03, 0.13, 0.19, 0.42, 0.11, 0.02, 1.65, 0.39, 0.11, 0.03, 0.32, 0.5, 0.27, 0.07, 0.11, 0.1, 0.23, 0.32], "other_optical_frequencies_cm-1": [], "highest_polar_longitudinal_frequency_cm-1": 732}, "structure": {"cell": {"a": 9.698, "b": 5.607, "c": 7.668, "beta": 113.41}, "sites": [["Sr", "2a", 0, 0, 0], ["Sr", "2a", 0.1979, 0, 0.6389], ["Sr", "2a", 0.42, 0, 0.2804], ["Ru", "2a", 0.5797, 0, 0.7977], ["Ru", "2a", 0.7222, 0, 0.1471], ["Ru", "2a", 0.8164, 0, 0.4994], ["O", "2a", 0.5025, 0, 0.004], ["O", "2a", 0.6497, 0, 0.5942], ["O", "2a", 0.9411, 0, 0.3426], ["O", "4b", 0.1999, 0.2475, 0.3148], ["O", "4b", 0.2358, 0.2629, 0.9587], ["O", "4b", 0.4316, 0.2573, 0.6811]], "relaxed_in": "r²SCAN", "starting_structure": "a calculated one from the Open Quantum Materials Database"}, "ground_state": {"method": "r²SCAN", "program": "dft", "energy_above_hull_meV_per_atom": 51, "magnetic_order": "antiferromagnetic"}, "notes_on_the_results": {"notes": ["In r²SCAN the gap is under 0.3 eV, so the crystal was relaxed again in PBEsol+U, with a U of 3.5 eV on Ru. These results are for that crystal, and the structure that is given is the one from which it began. The new cell is 0.8% smaller, and its gap on the k-mesh is 0.71 eV.", "The least direct gap is only 0.79 eV in PBEsol+U, whose gaps are usually too narrow, so the electronic permittivity and the figures that follow from it may be too large. In our tests r²SCAN's ε∞ was 7% above measurement in GaAs, but 29% in Cu₂O, whose band edge has d states.", "Of the 21.4 that the ions add to the mean permittivity, 4.32 comes from the vibration at 63 cm⁻¹ (kinetic energy 80% Sr and 14% Ru), 1.92 from that at 126 cm⁻¹ (46% Sr, 31% Ru and 23% O) and 1.72 from that at 90 cm⁻¹ (50% Sr and 41% O). The lowest vibration that adds 0.1 or more is at 61 cm⁻¹ (53% O, 32% Sr and 14% Ru), and adds 1.39. The polar vibrations' mean frequency, weighted by what each adds and taken over inverse squares, is 97 cm⁻¹.", "The lowest optical vibration's kinetic energy is 53% O, 32% Sr and 14% Ru, and the highest one's 95% O.", "With so narrow a gap the electronic permittivity can be far off.", "The remaining notes are on the crystal's structure and ground state.", "The crystal's relaxation began in space group R-3m with 15 atoms in the primitive cell, and didn't keep that symmetry.", "The crystal lies 51 meV per atom above another structure of this formula, one from the Materials Project in space group Pnma.", "Against the structure on which the magnetic orders were first compared, the lowest one's relaxation strains the crystal by up to 2.0% and shifts atoms by up to 0.52 Å.", "Without a U, the gap in r²SCAN of a compound with moments on an open d shell can be several times too narrow.", "The ground state leaves out spin–orbit coupling, which is strong on Ru, and can change or remove the moments, and with them the order and any gap."]}, "run_times": {"this_property": ["PBEsol+U single point, 2 runs (30 atoms, 24 k-points, spin-polarised): 30 to 42 s each on 4 vCPUs (AMD EPYC).", "PBEsol+U single point, 2 runs (30 atoms, spin-polarised): 36 s (96 k-points) and 39 s (128 k-points) on 16 vCPUs (AMD EPYC).", "PBEsol+U search for the lowest filling of the orbitals (30 atoms, 9 k-points, spin-polarised, light settings): 1.8 min on 4 vCPUs (AMD EPYC).", "PBEsol+U relaxation (30 atoms, 48 k-points, spin-polarised, 9 steps): 74 s on 16 vCPUs (AMD EPYC).", "PBEsol+U single point with band energies, 3 runs (30 atoms, 96 k-points, spin-polarised): from 44 s (bands at 33 k-points) to 1.8 min (bands at 130 k-points) on 16 vCPUs (AMD EPYC), summing to 3.6 min.", "PBEsol+U DFPT Γ-point phonons, permittivity and Born charges with their ground state (30 atoms, 96 k-points, 384-point k-mesh for the field's response in a reduced basis, spin-polarised): 4.2 h on 32 vCPUs (Intel Xeon).", "Together these used 136 vCPU-hours."]}}